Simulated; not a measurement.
{"title": "Al dissolved in θ-TaN", "series": ["Al in conducting nitrides, between the sites", "Al in conducting nitrides, on a metal's site", "Al in conducting nitrides, on a non-metal's site", "Guests in θ-TaN, between the sites", "Guests in θ-TaN, on the N site", "Guests in θ-TaN, on the Ta site"], "method": "Plane-wave PAW DFT in our DFT code, in a neutral periodic cell of the ideal crystal, of fixed size, at 0 K, with no zero-point energy or spin–orbit coupling. The learned potential PET-OMat-S 1.0 proposed starting structures, and gives none of the values. r²SCAN relaxed them with quicker settings: a 2×2×2 k-mesh, a smearing of 0.2 eV, coarser grids, larger cores for a host's late metals, and plane waves that fade out around 390 eV. r²SCAN's energies are single points at those structures, on a 6×6×6 mesh (interpolated from a coarser one) with that cutoff at 510 eV and a search for lower electronic and magnetic states, and are extrapolated from a smearing of 0.1 eV to none. PBEsol, RPBE and optB86b-vdW gave single points on the coarse mesh, with spin only where r²SCAN has moments and with those structures stretched to each one's own lattice, and take r²SCAN's correction for the mesh. Tantalum has 13 valence electrons.", "definitions": "A solution energy is that of putting one guest atom in the crystal, and is positive where that costs energy. The guest comes from face-centred cubic Al. A removed host atom goes to a reservoir at either of two limits. Each is where the host meets that pure element (body-centred cubic Ta; N₂ gas) or, if that comes first, where the other element's vacancies cost nothing. Each method has its own limits, which are named as in r²SCAN. These are outer bounds, which ignore antisites, the host's other compounds and any that the guest would form. A relaxation volume is by how much the defect would swell the crystal at a fixed shape (which the bulk modulus also assumes), from the cell's pressure. The strain energy is roughly what that swelling would take off the solution energy, and hasn't been taken off. A route's highest saddle includes the making of any vacancy, and so is its activation energy in equilibrium, along its easiest direction. Routes and sites that aren't listed aren't compared, and may be lower.", "known_errors": "These solution energies haven't been checked against measurements. Interstitials' barriers in compounds haven't been checked against measurements. In compounds, activation energies were on average 51% off the measured ones, and 9 of 10 were too high. That misses our mark for the values. In tests, a final mesh 1.6 times as dense moved 9 solution energies by 0.03 eV on average (0.9% of their size, and 0.06 eV at most). Cells of twice the size moved 15 solution energies by 0.05 eV on average (1.4% of their size, and 0.19 eV at most). VASP in our DFT code's place moved 9 solution energies by 0.01 eV on average (0.3% of their size, and 0.03 eV at most).", "doubts": ["Some of these results are doubtful; see the notes after them."], "host": {"name": "θ-TaN", "structure": "WC type", "space_group": "P-6m2 (187)", "r²SCAN lattice constants, Å": [2.936, 2.936, 2.885], "r²SCAN bulk modulus, GPa": 357, "supercell": "128 sites, at least 11.54 Å from their images", "formation energy, eV per atom": {"r²SCAN": -1.33, "PBEsol": -1.33, "RPBE": -0.94, "optB86b-vdW": -1.33}, "r²SCAN mean Bader charges, e": {"Ta": 1.66, "N": -1.66}, "r²SCAN chemical potentials, in eV from the pure elements'": {"Ta-rich": {"Ta": 0.0, "N": -2.65}, "N-rich": {"Ta": -2.65, "N": 0.0}}}, "sites": {"on the Ta site": {"solution energy, eV": {"against pure Ta": {"r²SCAN": 2.7, "PBEsol": 2.5, "RPBE": 2.33, "optB86b-vdW": 2.49}, "Ta-rich": {"r²SCAN": 2.7, "PBEsol": 2.5, "RPBE": 2.33, "optB86b-vdW": 2.49}, "N-rich": {"r²SCAN": 0.05, "PBEsol": -0.17, "RPBE": 0.44, "optB86b-vdW": -0.18}}, "agreement": "r²SCAN, PBEsol, RPBE and optB86b-vdW put its value against pure Ta from 2.33 to 2.70 eV, a spread of 14% of r²SCAN's value.", "in r²SCAN": {"guest's nearest atoms' distances, Å": {"N": [2.23, 2.23, 2.24, 2.24, 2.25, 2.25], "Ta": [2.87, 2.87]}, "guest's Bader charge, e": 2.35, "guest's Bader volume, Å³": 4.3, "guest's moment, μB": 0.0, "relaxation volume, Å³": -2.0, "those distances in the perfect crystal, Å": {"N": [2.23, 2.23, 2.23, 2.23, 2.23, 2.23], "Ta": [2.88, 2.88]}, "guest's distance from the site, Å": 0.01, "largest move of a host atom, Å": 0.03, "strain energy of the fixed cell, eV": 0.0, "atoms around the guest (x y z from it, Å)": "N 0.00 1.67 1.47; N 0.00 1.67 -1.48; N 1.46 -0.86 1.47; N -1.46 -0.86 1.47; N 1.46 -0.86 -1.48; N -1.46 -0.86 -1.48; Ta 0.00 -0.01 2.87; Ta 0.00 -0.01 -2.87; Ta 1.46 2.51 0.00; Ta -1.46 2.51 0.00; Ta 2.91 -0.01 0.00; Ta -2.91 -0.01 0.00; Ta 1.46 -2.53 0.00; Ta -1.46 -2.53 0.00"}}, "on the N site": {"solution energy, eV": {"against pure N": {"r²SCAN": 9.92, "PBEsol": 9.71, "RPBE": 8.61, "optB86b-vdW": 9.53}, "Ta-rich": {"r²SCAN": 7.26, "PBEsol": 7.04, "RPBE": 6.72, "optB86b-vdW": 6.86}, "N-rich": {"r²SCAN": 9.92, "PBEsol": 9.71, "RPBE": 8.61, "optB86b-vdW": 9.53}}, "agreement": "r²SCAN, PBEsol, RPBE and optB86b-vdW put its value against pure N from 8.61 to 9.92 eV, a spread of 13% of r²SCAN's value.", "in r²SCAN": {"guest's nearest atoms' distances, Å": {"Ta": [2.36, 2.36, 2.36, 2.36, 2.36, 2.36], "N": [2.94, 2.94, 2.98, 2.98, 2.98, 2.98, 2.98, 2.98]}, "guest's Bader charge, e": 1.62, "guest's Bader volume, Å³": 5.4, "guest's moment, μB": 0.0, "relaxation volume, Å³": 13.8, "those distances in the perfect crystal, Å": {"Ta": [2.23, 2.23, 2.23, 2.23, 2.23, 2.23], "N": [2.88, 2.88]}, "guest's distance from the site, Å": 0.0, "largest move of a host atom, Å": 0.14, "strain energy of the fixed cell, eV": 0.15, "atoms around the guest (x y z from it, Å)": "Ta -1.57 0.91 1.50; Ta 1.57 0.91 -1.50; Ta 1.57 0.91 1.50; Ta -1.57 0.91 -1.50; Ta 0.00 -1.82 -1.51; Ta 0.00 -1.82 1.51; N 0.00 0.00 -2.94; N 0.00 0.00 2.94; N -1.51 2.57 0.00; N 1.51 2.57 0.00; N -2.98 0.02 0.00; N 2.98 0.02 0.00; N -1.47 -2.59 0.00; N 1.47 -2.59 0.00"}}, "added, as an interstitial": {"solution energy, eV": {"r²SCAN": 9.62, "PBEsol": 9.45, "RPBE": 9.28, "optB86b-vdW": 9.29}, "agreement": "r²SCAN, PBEsol, RPBE and optB86b-vdW put it from 9.28 to 9.62 eV, a spread of 4% of r²SCAN's value.", "in r²SCAN": {"form": "The guest lies off the sites, 1.69 Å from the nearest.", "guest's nearest atoms' distances, Å": {"N": [1.8, 1.8, 1.8]}, "guest's Bader charge, e": 1.54, "guest's Bader volume, Å³": 5.3, "guest's moment, μB": 0.0, "relaxation volume, Å³": 15.0, "atoms around the guest (x y z from it, Å)": "N 0.00 -1.80 0.00; N -1.56 0.90 0.00; N 1.56 0.90 0.00; Ta -1.57 -0.91 -1.54; Ta -1.57 -0.91 1.54; Ta 1.57 -0.91 -1.54; Ta 1.57 -0.91 1.54; Ta 0.00 1.82 -1.54; Ta 0.00 1.82 1.54; N 0.00 -1.71 2.91; N 0.00 -1.71 -2.91; N -1.48 0.86 2.91; N 1.48 0.86 2.91; N -1.48 0.86 -2.91; N 1.48 0.86 -2.91; N -2.95 -1.70 0.00; N 2.95 -1.70 0.00; N 0.00 3.41 0.00", "strain energy of the fixed cell, eV": 0.18}}}, "compared": {"Ta-rich": {"lowest of these sites": {"r²SCAN": "Ta site", "PBEsol": "Ta site", "RPBE": "Ta site", "optB86b-vdW": "Ta site"}, "each route's highest saddle over the guest on its lowest site, eV": {"as an interstitial": {"r²SCAN": 9.66, "PBEsol": 9.66, "RPBE": 9.26, "optB86b-vdW": 9.41}, "by Ta vacancies": {"r²SCAN": 6.4, "PBEsol": 6.6, "RPBE": 5.68, "optB86b-vdW": 6.5}, "by N vacancies": {"r²SCAN": 10.4, "PBEsol": 9.89, "RPBE": 9.61, "optB86b-vdW": 9.75}}, "lowest of these routes": {"r²SCAN": "by Ta vacancies", "PBEsol": "by Ta vacancies", "RPBE": "by Ta vacancies", "optB86b-vdW": "by Ta vacancies"}}, "N-rich": {"lowest of these sites": {"r²SCAN": "Ta site", "PBEsol": "Ta site", "RPBE": "Ta site", "optB86b-vdW": "Ta site"}, "each route's highest saddle over the guest on its lowest site, eV": {"as an interstitial": {"r²SCAN": 12.32, "PBEsol": 12.33, "RPBE": 11.15, "optB86b-vdW": 12.08}, "by Ta vacancies": {"r²SCAN": 3.74, "PBEsol": 3.93, "RPBE": 3.79, "optB86b-vdW": 3.83}, "by N vacancies": {"r²SCAN": 18.36, "PBEsol": 17.89, "RPBE": 15.28, "optB86b-vdW": 17.76}}, "lowest of these routes": {"r²SCAN": "by Ta vacancies", "PBEsol": "by Ta vacancies", "RPBE": "by Ta vacancies", "optB86b-vdW": "by Ta vacancies"}}}, "notes_on_the_results": {"doubts": ["In r²SCAN the guest and a vacancy on the N sites still attract by 0.43 eV when 5.09 Å apart. If that comes from the cell's size, that site's solution, binding and activation energies are off by up to as much.", "The route by Ta vacancies has doubts, which its own record lists.", "The route by N vacancies has doubts, which its own record lists."]}, "run_times": ["r²SCAN relaxation of the perfect supercell, in our DFT code (128 atoms): 56 s on 16 vCPUs (AMD EPYC).", "r²SCAN single points at the full cutoff, on the fine mesh with a search for lower electronic states, and on the coarse mesh, in our DFT code, 6 runs (128 to 129 atoms): 532 to 1,904 s each on 16 vCPUs (AMD EPYC).", "single points in PBEsol, RPBE, optB86b-vdW, in our DFT code, 4 runs (128 to 129 atoms): 117 to 892 s each on 8 vCPUs (AMD EPYC).", "relaxations of a reference crystal or molecule in each functional, in our DFT code, 8 runs (1 to 4 atoms): 4 to 23 s each on 8 vCPUs (AMD EPYC).", "a search for single sites' forms with the learned potential PET-OMat-S 1.0, which only proposes structures, 2 runs (128 atoms): 80 to 81 s each on 4 vCPUs (AMD EPYC).", "r²SCAN relaxations of one site, in our DFT code, 2 runs (128 atoms): 95 to 109 s each on 8 vCPUs (AMD EPYC).", "a search for forms and paths with the learned potential PET-OMat-S 1.0, which only proposes structures (129 atoms): 1,746 s on 8 vCPUs (AMD EPYC).", "a stretch of the search for the lowest path, which is many r²SCAN relaxations and elastic bands, in our DFT code, 3 runs (129 atoms): 2,099 to 2,839 s each on 16 vCPUs (AMD EPYC).", "r²SCAN single points at the full cutoff, on the fine mesh with a search for lower electronic states, and on the coarse mesh, in our DFT code (129 atoms): 371 s on 32 vCPUs (AMD EPYC).", "single points in HSE06, in our DFT code (129 atoms): 62 s on one H200."]}